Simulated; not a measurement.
{"formula": "Sr3IrO6", "space_group": "R-3", "property": "barrier to an ion's migration", "of": {"ion": "Sr", "charge": 2, "mechanism": "vacancy", "path": "the easiest that leads in all three directions"}, "method": {"name": "r²SCAN in a supercell, on paths from nudged elastic bands in the learned potential PET-OMat", "program": "The DFT code, with UPET 0.3.1 and ASE 3.30 for the paths", "known_error": "For doubly charged ions in magnets we have compared only two barriers with measurements, and r²SCAN+U was within the measured range for Co in CoO, and 0.4 eV above it for Ni in NiO, where half of that came from a saddle that ended in a higher electronic state."}, "notes": ["The barrier is the least energy, above the lowest form of one isolated vacancy, at which the hops that were found join into one network in three directions. The energy to make the vacancy, its binding to other defects, and zero-point motion are left out.", "The supercell has 60 atoms and repeats every 9.8 Å, with the crystal's lattice held. The vacancy is made by removing Sr²⁺, against a uniform background charge, so no polaron goes with it.", "The potential's own figures come from structures that the learned potential PET-OMat relaxed and DFT didn't. The potential was trained on PBE, and has no notion of charge.", "The limiting hop is that of DFT's path, and needn't be the one that sets the potential's own barrier.", "The search follows a limited number of forms and hops, and can miss a lower path.", "Fixed settings of the search for hops, unless a run says otherwise: BFGS relaxes the defect's forms to 0.015 eV/Å or for 150 steps, whichever comes first. Each hop is first relaxed halfway along, in up to 5 of the roomiest ways past the atoms in between. Only hops that may bear on a barrier, and a few more, get a band, by one of those ways. Another way gets one only if its middle lies below that band's top, so a lower way can be missed. A band starts with 5 to 9 images between its ends, and has springs of 1 eV/Å² and the improved tangent. FIRE moves it to 0.3 eV/Å or for 25 steps, and then, with its top image climbing and looser limits for the others, to 0.04 eV/Å or for 80 steps. A band that passes a resting place is split there. A top image that hasn't settled is then moved on its own, by BFGS. A hop is given up if its ends relax to other places, if over 0.12 eV/Å is left on its top image, or if an atom jumps over 2.2 Å between images. In a larger cell BFGS relaxes each form and saddle to 0.01 eV/Å or for 110 steps, with a saddle kept from moving along its unstable mode, or along its band if none is found. It counts as lost there if its fastest atom's distance to one of its 4 nearest neighbours changes by over 0.3 Å. Any band still running 120 minutes into the search is stopped, and so is any relaxation at 180 minutes.", "Fixed settings of the denser bands in PET-OMat: up to 12 hops that still have no saddle, and may decide the easiest path or the barrier that was asked for, get such bands from two starts, and keep the lower. Those have 7 to 35 images between their ends, whatever number the run has set, and springs of 5 eV/Å². FIRE moves them whole for up to 250 steps, and only then do their top images climb, by BFGS. They are given up 220 minutes into the search, and in this potential the search's other two limits on time are 180 minutes longer than usual.", "Fixed settings of DFT's correction of a hop: it takes up to 10 quasi-Newton steps, which start from the potential's force constants and move no atom over 0.2 Å. They end once the next is predicted to change the energy by under 0.02 eV, or 0.06 after the last that is allowed, and that change is added. A saddle whose first forces reach 0.15 eV/Å (rms) is also tested by a step off it, if any step is left.", "The values leave out spin–orbit coupling.", "The remaining notes are on the crystal's structure and ground state.", "With spin–orbit coupling a gap in r²SCAN is usually too narrow, so it needn't be nearer the real one than the gap without.", "The magnetic orders were compared without spin–orbit coupling, which is strong on Ir, and can change which is lowest.", "r²SCAN can choose the wrong magnetic order, or give one to a crystal that really has none."], "caution": "Some of these results are doubtful; see the notes after them.", "structure": {"cell": {"a": 9.841, "c": 11.389}, "sites": [["Sr", "18f", 0.0409, 0.27, 0.2039], ["Ir", "3a", 0, 0, 0], ["Ir", "3b", 0, 0, 0.5], ["O", "18f", 0.0261, 0.1724, 0.9014], ["O", "18f", 0.0255, 0.1768, 0.4059]], "relaxed_in": "r²SCAN", "starting_structure": "a calculated one from the Alexandria database"}, "values": {"barrier_in_all_three_directions_eV": 1.28, "hops_calculated_in_DFT": [{"between": "two Sr sites", "length_Å": 4.1, "direction": "along ⟨1 0 −2⟩", "saddle_above_the_lowest_form_eV": 1.18}, {"between": "two Sr sites", "length_Å": 4.3, "direction": "along ⟨1 −2 0⟩", "saddle_above_the_lowest_form_eV": 1.28}, {"between": "two Sr sites", "length_Å": 3.65, "direction": "along ⟨−1 1 2⟩", "saddle_above_the_lowest_form_eV": 1.39}, {"between": "two Sr sites", "length_Å": 3.61, "saddle_above_the_lowest_form_eV": 1.42}, {"between": "two Sr sites", "length_Å": 3.64, "saddle_above_the_lowest_form_eV": 1.68}], "neighbours_of_the_moving_ion": {"at_the_limiting_saddle": "4 O at 2.30 to 2.63 Å, 3 more O at 2.98 to 3.13 Å and 2 Ir at 3.14 to 3.25 Å", "nearest_other_atom_there": "Sr at 3.47 Å", "nearest_O_there_had_they_not_moved": "1.93 to 2.81 Å", "nearest_O_when_it_is_on_its_lattice_site": "6 at 2.45 to 2.57 Å"}, "by_the_learned_potential_alone": {"barrier_in_all_three_directions_without_size_correction_eV": 1.17, "energies_along_the_limiting_hop_without_size_correction_eV": [0.0, 0.21, 0.77, 1.0, 0.98, 0.95, 1.01, 1.09, 0.84, 0.26, 0.0], "limiting_hop_bows_by_Å": 0.8}}, "ground_state": {"method": "r²SCAN", "program": "dft", "energy_above_hull_meV_per_atom": 38, "magnetic_order": "ferrimagnetic"}, "notes_on_the_results": {"notes": ["The barrier isn't corrected for the strain between the defect and its periodic copies, which is often worth 0.1 eV. The potential's correction, from a cell of 180 atoms (15.1 Å), wasn't applied, since its energies shift there against each other by up to 0.29 eV, which is more than strain would explain, so the cell's size may matter more than usual. The potential's own barrier is about the same in both cells, at 1.17 and 1.14 eV. By a sum over point charges, the charge's interaction with its copies makes the barrier too high by about 1.4 eV divided by the static permittivity, which wasn't calculated.", "In the potential, and before any correction for the cell's size, the limiting hop has a resting place on the way, 0.14 eV below the saddle.", "The supercell's net moment is 0.0 μB with the vacancy at rest, and 0.0 at the saddle. Each was started from one pattern of spins, and other states of the spins or orbitals, which weren't searched, could shift the barrier.", "On the potential's vacancy and saddle, r²SCAN found forces of 0.40 eV/Å (rms). Relaxing them in r²SCAN moved atoms by up to 0.06 Å. That took 2 steps for the vacancy and 2 steps for the saddle.", "Of 7 candidate hops, the potential has a finished band for 6. With no correction for the cell's size, it has the limiting hop's top at 1.09 eV. The lowest hop that this calculation left to the potential is one of 4.99 Å, with its top at 1.73 eV. Those with no finished band include one of 5.27 Å, whose roughly relaxed middle lies at 3.27 eV.", "The easiest path, which crosses the crystal along c, takes 1.16 eV with a size correction, by a calculation that rests partly on structures which only the potential relaxed.", "To the potential this lattice is squeezed, with a mean pressure of 2.9 GPa, which can shift its own values. PET-OMat takes no spins as input, and learned mostly from parallel ones.", "In the supercell the potential has 1.17 eV for the saddle that limits its own easiest path, and on the same structures, with no atom moved, a second potential, MACE-MPA-0, has 1.07 eV.", "The remaining notes are on the crystal's structure and ground state.", "The crystal lies 38 meV per atom above another structure of this formula, one built by analogy with a form of Sr₃WO₆, in space group P1.", "Its opposed Ir moments are equal, as in an antiferromagnet, and it counts as ferrimagnetic only because no symmetry relates their sites.", "Without a U, the gap in r²SCAN of a compound with moments on an open d shell can be several times too narrow."]}, "run_times": {"this_property": ["The learned potential PET-OMat, relaxations and nudged elastic bands for a vacancy's hops, then single points of the smaller cell in MACE-MPA-0 (59 atoms, at least 6 paths, minima and saddles relaxed again with 179 atoms): 4.5 min on 16 vCPUs (AMD EPYC).", "The learned potential PET-OMat, finite-difference Hessian to precondition DFT's steps, 6 runs (59 atoms): 23 to 44 s each on 4 vCPUs, summing to 3.6 min.", "r²SCAN single point, 22 runs (59 atoms, 9 k-points, spin-polarised, charged cell): 28 to 46 s each on 16 vCPUs (AMD EPYC), summing to 12 min.", "Together these used 4.6 vCPU-hours."]}}